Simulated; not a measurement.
{"stack_from_the_bottom_up": "Rh(111) | 4 atomic planes of HfN(001) | Rh(111)", "subject": "The electrical resistance and the adhesion of a thin crystalline layer between two conductors, as at the floor of a via in a chip's wiring.", "series": ["Conductors on both sides of 4 atomic planes of HfN(001) (what changes is the conductor, and with it the match of the lattices)", "Liners between two crystals of Rh(111) (what changes is the liner, which is one sheet, a film of about 1 nm, or a few such films)"], "method": {"structure": "Plane-wave PAW r²SCAN in our DFT code, at 0 K, with a smooth cutoff centred on 510 eV and no spin–orbit coupling. The slab has 74 atoms and 31 Å², with vacuum beyond it and a dipole correction. Its crystals share one plane lattice, at which each bulk was relaxed along the normal. Each lead's outer planes keep that bulk's spacing, and the upper ones move as one block. The rest was relaxed with 28 k-points in the plane and 0.2 eV of Gaussian smearing, without spin.", "search": "The learned potentials PET-MAD-XS and PET-MAD proposed forms, in 360 relaxations and short anneals. Those varied each crystal's translation and twin, and the number of each lead's atoms at its face (by whole formula units), which come from or go to its bulk. 2 of 2 independent searches ended within 0.01 J/m² of PET-MAD's lowest. r²SCAN relaxed 3 forms, and the lowest that kept both leads' crystals whole is given. The faces, their terminations and orientation, and the repeat were chosen, and not searched. The interfaces were kept sharp, so mixing and reaction weren't tried.", "resistance": "Landauer transmission at zero bias between two semi-infinite perfect crystals, from plane-wave PAW DFT in our DFT code, in r²SCAN, PBEsol and LAK (the meta-GGA of Lebeda, Aschebrock and Kümmel), all on one structure. The junction's potential comes from a slab of 124 atoms, with about 15 Å or more of each crystal, k-points that span 38 Å or more, a Gaussian smearing of 0.1 eV and no search for lower electronic states. Each crystal's potential comes from a bulk run of its own. The plane waves fade out smoothly around 510 eV in r²SCAN, 480 eV in PBEsol and 570 eV in LAK. The conductance per area, G, is averaged over the electrons' energies at 300 K, with the atoms at rest, and is summed over 3,480 inequivalent k-points in r²SCAN, which the program refined. With G₁ and G₂ the perfect crystals' ballistic conductances, the specific resistance is 1/G − (1/G₁ + 1/G₂)/2, a formula that takes the arriving electrons' directions to be randomised. 1 fΩ m² is 10⁻¹⁵ Ω m².", "adhesion": "The work of adhesion parts two materials. A bare lead is left with a perfect, pure face, for which any atoms come from or go to its bulk, and a film stays on its other side. The stack has the same layers from both ends, so only its upper side was parted. Each half keeps the stack's plane lattice, and was shaken and relaxed by r²SCAN, with no search for reconstructions. The energies are single points with 56 k-points and 0.15 eV of smearing, extrapolated to none, each with a search for lower electronic states, which tries other magnetic orders in r²SCAN only. PBEsol and RPBE use r²SCAN's structures, scaled evenly to their own mean volume of the two leads."}, "checks_and_errors": {"resistance": "This method missed its lab check. On sharp joins of 27 pairs of elemental metals, the main method differed from the resistances measured in cold, mostly sputtered multilayers by a factor of 1.8 on average, with 16 too high, and several off by over threefold. A magnet counted by a quarter of the sum of its two spins' resistances. Without the 4 pairs that mix most in those samples the mean factor was 1.6. Where two pairs' measurements differ by over 75%, it ordered them rightly 83% of the time. Through a layer of h-BN it was many orders of magnitude under the one measurement, whose transferred sheet may not have been in clean contact. We found no usable measurement for a conducting liner, a residue or a compound's join. As a second code, SIESTA with TBtrans repeated 88 of our smaller junctions in PBEsol, on the same structures and by the same formula. Of those, 53 had a liner or residue, and 81 were drawn at random. It gave no result on 2 more. It hadn't finished 2 more. Our DFT code's whole resistance differed from SIESTA's by a median 1.9%, and by at most 17%.", "adhesion": "Works of adhesion missed our lab check, on 12 similar pairs, nearly all with Cu. Clean cells at 0 K differed from the measurements, most of which were made hot, by 99% of their size on average (10 too high).", "our_tests_of_these_stacks": "In 12 stacks, longer leads with refined k-points moved the resistance by under 4%, but by 9% through graphene. In eight, denser k-points moved the work by under 1%. Relaxing 4 Å more of each lead moved the work by up to 3%, and the resistance by up to 4% in six joins and by 5, 9 and 21% through three crystalline films. In 11 such stacks drawn at random, a search of twice the effort from another seed found a form over 0.01 J/m² lower once, by 0.08 J/m². The match matters more: Mo(001) | TiN(001) | Mo(001) had about three times the resistance and twice the adhesion with Mo[100] along TiN[110], atom for atom, as with their cube axes aligned, at 8:9 cells.", "limits": "The film has no vacancies or grain boundaries, and its atoms are at rest, so it lacks a real film's own resistivity, and its resistance needn't rise with its thickness. A real liner is often amorphous, off its formula or oxidised. A small repeat has no widely spaced misfit dislocations, and fixes the crystals' orientation and strain."}, "layers_in_r²SCAN": {"lower Rh": {"crystal": "fcc", "surface_cells": 5, "principal_strains_in_the_plane_percent": [0.3, -0.9], "strain_along_the_normal_percent": 0.2}, "HfN": {"crystal": "rock salt", "surface_cells": 3, "principal_strains_in_the_plane_percent": [1.9, -0.7], "height_from_its_lowest_atom_to_its_highest_A": 7.8, "mean_and_largest_distance_of_an_atom_from_its_crystal's_site_A": [0.18, 0.51], "least_angle_between_its_closest_rows_of_metal_atoms_and_those_of_the_crystal_below_deg": 14}, "upper Rh": {"crystal": "fcc", "surface_cells": 5, "principal_strains_in_the_plane_percent": [0.3, -0.9], "strain_along_the_normal_percent": 0.2, "least_angle_between_its_closest_rows_of_metal_atoms_and_those_of_the_crystal_below_deg": 14, "orientation": "the lower lead's, turned by 180° about the normal"}, "atoms_added_to_the_lower_and_the_upper_lead's_perfect_face": [0, 0]}, "resistance": {"by_method": {"r²SCAN": {"specific_resistance_fOhm_m2": 22.6, "conductance_per_fOhm_m2": 0.04344, "perfect_crystal's_ballistic_conductance_per_fOhm_m2": 2.22, "percent_of_channels_reflected": 98.0, "program's_estimate_of_the_k_sum's_error_in_the_conductance_percent": 1.0}, "PBEsol": {"specific_resistance_fOhm_m2": 16.3, "conductance_per_fOhm_m2": 0.05974, "perfect_crystal's_ballistic_conductance_per_fOhm_m2": 2.21, "percent_of_channels_reflected": 97.3, "program's_estimate_of_the_k_sum's_error_in_the_conductance_percent": 1.0}, "LAK": {"specific_resistance_fOhm_m2": 26.5, "conductance_per_fOhm_m2": 0.03709, "perfect_crystal's_ballistic_conductance_per_fOhm_m2": 2.24, "percent_of_channels_reflected": 98.3, "program's_estimate_of_the_k_sum's_error_in_the_conductance_percent": 1.0}}, "range_across_methods_as_percent_of_their_mean": 46.9, "what_it_adds_to_a_via_of_10_by_10_nm_in_r²SCAN_ohm": 226}, "adhesion": {"HfN | upper Rh": {"work_of_adhesion_J_m2": {"r²SCAN": 3.27, "PBEsol": 2.88, "RPBE": 2.42}, "work_functions_of_the_parted_faces_in_r²SCAN_eV": {"lower half": 2.21, "upper half": 5.15}}}, "with_copper_for_comparison": {"Cu(111) | 4 atomic planes of HfN(001) | Cu(111)": {"specific_resistance_fOhm_m2": {"r²SCAN": 3.19, "PBEsol": 2.85, "LAK": 3.44}, "work_of_adhesion_J_m2": {"r²SCAN": 1.97, "PBEsol": 1.92, "RPBE": 1.28}}}, "bonds_and_charges_in_r²SCAN": {"lower Rh | HfN": {"spacing_of_the_two_first_layers_A": 2.59, "their_ranges_of_heights_A": [0.04, 0.6], "pairs_of_the_two_materials": {"Rh-N": {"shortest_A": 3.09}, "Rh-Hf": {"shortest_A": 2.58, "within_3.44_A": {"per_nm2": 35.4, "mean_A": 2.92}}}, "atoms_at_the_interface": {"lower Rh": {"Rh": {"atoms": 5, "mean_bader_charge_e": -0.36, "mean_hirshfeld_moment_muB": -0.01}}, "HfN": {"Hf": {"atoms": 3, "mean_bader_charge_e": 2.07, "mean_hirshfeld_moment_muB": 0.0}, "N": {"atoms": 3, "mean_bader_charge_e": -1.82, "mean_hirshfeld_moment_muB": 0.0}}}}, "HfN | upper Rh": {"spacing_of_the_two_first_layers_A": 2.59, "their_ranges_of_heights_A": [0.6, 0.04], "pairs_of_the_two_materials": {"N-Rh": {"shortest_A": 3.09}, "Hf-Rh": {"shortest_A": 2.58, "within_3.44_A": {"per_nm2": 35.4, "mean_A": 2.92}}}, "atoms_at_the_interface": {"HfN": {"Hf": {"atoms": 3, "mean_bader_charge_e": 2.07, "mean_hirshfeld_moment_muB": 0.0}, "N": {"atoms": 3, "mean_bader_charge_e": -1.82, "mean_hirshfeld_moment_muB": 0.0}}, "upper Rh": {"Rh": {"atoms": 5, "mean_bader_charge_e": -0.36, "mean_hirshfeld_moment_muB": -0.01}}}}, "the leads' deeper relaxed planes": {"lower Rh": {"Rh": {"atoms": 10, "mean_bader_charge_e": 0.0, "mean_hirshfeld_moment_muB": -0.05}}, "upper Rh": {"Rh": {"atoms": 10, "mean_bader_charge_e": 0.0, "mean_hirshfeld_moment_muB": -0.05}}}, "net_bader_charge_e_per_nm2": {"lower Rh": -5.7, "HfN": 11.4, "upper Rh": -5.7}}, "notes": ["r²SCAN found moments of up to 0.3 μB in the stack, 0.3 μB in the lower half and 0.4 μB in the upper half, counting the slab's far faces. The other methods' single points lost them, so those moments may be an artefact of r²SCAN."], "structure": {"about": "The relaxed slab. Its first 10 atoms and its next 10 are perfect crystal, which the lower and the upper lead continue.", "cell_A": [[4.6118, 0.0, 0.0], [-2.3059, 6.7419, 0.0], [0.0, 0.0, 43.0]], "atoms_A": [["Rh", 1.563, 5.394, 8.698], ["Rh", 3.869, 1.348, 8.698], ["Rh", -0.742, 4.045, 8.698], ["Rh", 1.563, 0.0, 8.698], ["Rh", 1.563, 2.697, 8.698], ["Rh", 3.107, 0.0, 6.5], ["Rh", 3.107, 2.697, 6.5], ["Rh", -1.504, 5.394, 6.5], ["Rh", 0.801, 1.348, 6.5], ["Rh", 0.801, 4.045, 6.5], ["Rh", 1.563, 1.331, 34.287], ["Rh", -0.742, 5.376, 34.287], ["Rh", -0.742, 2.68, 34.287], ["Rh", 1.563, 6.725, 34.287], ["Rh", 1.563, 4.028, 34.287], ["Rh", 0.801, 2.68, 36.485], ["Rh", -1.504, 6.725, 36.485], ["Rh", 3.107, 4.028, 36.485], ["Rh", 3.107, 1.331, 36.485], ["Rh", 0.801, 5.376, 36.485], ["Rh", 3.843, 1.376, 15.286], ["Rh", -0.768, 4.018, 15.286], ["Rh", -0.772, 6.72, 15.318], ["Rh", 1.549, 2.704, 15.327], ["Rh", 1.534, 5.421, 15.312], ["Rh", 3.093, 2.698, 13.054], ["Rh", -1.533, 5.393, 13.066], ["Rh", 0.787, 1.353, 13.071], ["Rh", 0.787, 4.045, 13.07], ["Rh", 3.077, 0.004, 13.066], ["Rh", 2.327, 4.045, 10.867], ["Rh", 0.018, 0.002, 10.878], ["Rh", 0.021, 2.697, 10.863], ["Rh", 0.018, 5.392, 10.878], ["Rh", 2.327, 1.349, 10.868], ["Hf", 2.73, 4.919, 17.592], ["Hf", 2.736, 0.418, 17.595], ["Hf", 0.349, 2.669, 17.616], ["N", 0.399, 0.422, 18.187], ["N", 2.707, 2.669, 18.19], ["N", 0.399, 4.915, 18.187], ["Hf", 0.407, 0.42, 20.236], ["Hf", 2.7, 2.669, 20.236], ["Hf", 0.406, 4.917, 20.235], ["N", 0.404, 2.669, 20.37], ["N", 2.706, 4.916, 20.376], ["N", 2.706, 0.421, 20.374], ["Hf", 0.394, 2.669, 22.749], ["Hf", 2.712, 4.917, 22.75], ["Hf", 2.712, 0.42, 22.75], ["N", 0.4, 4.916, 22.61], ["N", 0.4, 0.421, 22.611], ["N", 2.71, 2.669, 22.616], ["Hf", 0.426, 4.919, 25.392], ["Hf", 0.428, 0.418, 25.391], ["Hf", 2.654, 2.669, 25.369], ["N", 2.705, 0.422, 24.798], ["N", 0.401, 2.669, 24.795], ["N", 2.705, 4.915, 24.798], ["Rh", 1.538, 4.002, 27.7], ["Rh", 1.537, 1.36, 27.7], ["Rh", -0.772, 5.404, 27.672], ["Rh", -0.757, 2.684, 27.658], ["Rh", 1.534, 6.703, 27.669], ["Rh", 0.772, 5.376, 29.919], ["Rh", 0.788, 2.681, 29.931], ["Rh", -1.534, 6.729, 29.92], ["Rh", 3.093, 4.028, 29.915], ["Rh", 3.093, 1.335, 29.914], ["Rh", 0.018, 6.727, 32.107], ["Rh", 0.021, 4.028, 32.118], ["Rh", 0.021, 1.332, 32.117], ["Rh", 2.324, 5.375, 32.107], ["Rh", 2.327, 2.68, 32.122]]}, "run_times": ["r²SCAN relaxation of a bulk crystal, in our DFT code (1 atoms): 6 s on 8 vCPUs (AMD EPYC).", "r²SCAN relaxation of a bulk crystal, in our DFT code (2 atoms): 9 s on 16 vCPUs (AMD EPYC 9755).", "r²SCAN relaxation of the bulk crystals on their common plane lattice, in our DFT code (2 atoms): 55 s on 16 vCPUs (Intel Xeon 6975P-C).", "search for the stack's forms with the learned potentials PET-MAD-XS and PET-MAD, 2 runs (74 atoms): 300 to 321 s each on 16 vCPUs (Intel Xeon).", "r²SCAN relaxation of the stack, in our DFT code, 3 runs (74 atoms): 1,635 to 2,555 s each on 16 vCPUs (Intel Xeon).", "r²SCAN single point, in our DFT code, in which at least one calculation stopped for want of memory: 1,538 s on 16 vCPUs (Intel Xeon).", "r²SCAN single point, in our DFT code (74 atoms): 3,044 s on 32 vCPUs (AMD EPYC 9755).", "r²SCAN relaxation of one of the parted halves, in our DFT code, 2 runs (25 to 49 atoms): 38 to 226 s each on 16 vCPUs (AMD EPYC).", "r²SCAN single point, in our DFT code, 2 runs (25 to 49 atoms): 670 to 4,187 s each on 16 vCPUs (AMD EPYC, Intel Xeon).", "PBEsol relaxation of a bulk crystal, in our DFT code (1 atoms): 5 s on 8 vCPUs (AMD EPYC).", "PBEsol single point, in our DFT code, 3 runs (25 to 74 atoms): 114 to 1,044 s each on 16 vCPUs (AMD EPYC, Intel Xeon).", "RPBE relaxation of a bulk crystal, in our DFT code (1 atoms): 5 s on 8 vCPUs (AMD EPYC).", "RPBE single point, in our DFT code, 3 runs (25 to 74 atoms): 470 to 526 s each on 16 vCPUs (AMD EPYC, Intel Xeon).", "r²SCAN transmission in our DFT code, 2 runs (124 atoms): 1,400 to 5,350 s each on 32 vCPUs (AMD EPYC, Intel Xeon).", "PBEsol transmission in our DFT code, 2 runs (124 atoms): 690 to 7,674 s each on 32 vCPUs (AMD EPYC, AMD EPYC 9755).", "LAK transmission in our DFT code, 2 runs (124 atoms): 1,373 to 6,751 s each on 32 vCPUs (AMD EPYC, Intel Xeon)."]}